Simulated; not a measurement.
{"formula": "Zn2Sc2O5", "space_group": "R3m", "property": "surface energy and band edges", "of": {"face": "(0 1 -1 2)", "terminations": ["O, with Sc at 0.35 Å beneath it as cut", "O, with Zn at 0.33 Å beneath it as cut"]}, "method": {"name": "r²SCAN on a slab", "program": "dft"}, "notes": ["The cut breaks 7.8 Sc–O (1.93 to 2.17 Å) and 5.2 Zn–O (2.02 to 2.03 Å) bonds per nm², for the two new faces together.", "The slab's two sides differ, so its energy and stress are their means, and any pair of numbers is in the order of the terminations.", "The slab is bare and stoichiometric. A learned potential (PET-OMat) chose its cut.", "The remaining notes are on the crystal's structure and ground state.", "The gap in r²SCAN is typically 20 to 30% too narrow, by our tests."], "caution": "Some of these results are doubtful; see the notes after them.", "values": {"mean_surface_energy_J_per_m2": null, "ionisation_energy_eV": null, "electron_affinity_eV": null}, "structure": {"cell": {"a": 3.341, "c": 34.065}, "sites": [["Zn", "3a", 0, 0, 0], ["Zn", "3a", 0, 0, 0.1607], ["Sc", "3a", 0, 0, 0.4138], ["Sc", "3a", 0, 0, 0.5801], ["O", "3a", 0, 0, 0.0808], ["O", "3a", 0, 0, 0.2181], ["O", "3a", 0, 0, 0.3516], ["O", "3a", 0, 0, 0.4765], ["O", "3a", 0, 0, 0.9427]], "relaxed_in": "r²SCAN", "starting_structure": "a calculated one from the Alexandria database", "slab": {"atoms": 54, "thickness_A": 17.1, "surface_cell": {"a": 3.34, "b": 11.52, "gamma": 90.0}}}, "ground_state": {"method": "r²SCAN", "program": "dft", "energy_above_hull_meV_per_atom": 106, "magnetic_order": "none"}, "notes_on_the_results": {"notes": ["As cut, the slab has an electric field inside, from a polar cut or from charge that passes between its sides, and it wasn't relaxed. Another termination of this face needn't have one. Such a field tilts a slab's levels, and makes its energy depend on its thickness. So its figures are unreliable, and none is given as a value."], "on_the_method": {"known_error": "None applies, since it gives no value."}}, "run_times": {"this_property": ["The learned potential PET-OMat, first guess at the structure, which DFT may not use (9 atoms): 9 s on 4 vCPUs (Intel Xeon).", "The learned potential PET-OMat, screening and relaxations of candidate slabs, 5 runs (at most 128 atoms): from 24 s (1 face) to 7.7 min (13 faces) on 16 vCPUs (AMD EPYC), summing to 15 min.", "r²SCAN relaxation in a fixed cell (63 atoms, 6 k-points, cell with vacuum, 5 steps): 22 s on 16 vCPUs (AMD EPYC).", "r²SCAN single point (63 atoms, 8 k-points, cell with vacuum): 22 s on 16 vCPUs (AMD EPYC).", "r²SCAN single point, 3 runs (9 atoms): from 7 s (120 k-points) to 7 s (132 k-points) on 4 vCPUs, summing to 21 s.", "r²SCAN relaxation in a fixed cell (90 atoms, 6 k-points, cell with vacuum, 5 steps): 31 s on 16 vCPUs (AMD EPYC).", "r²SCAN single point, 13 runs: from 13 s (18 atoms, 289 k-points, cell with vacuum) to 6.7 min (108 atoms, 45 k-points, cell with vacuum) on 16 vCPUs, summing to 18 min.", "r²SCAN single point, 3 runs: from 11 s (9 atoms, 108 k-points) to 23 s (18 atoms, 36 k-points, cell with vacuum) on 4 vCPUs (AMD EPYC), summing to 52 s.", "r²SCAN single point with band energies (90 atoms, 8 k-points, bands at 22 k-points, cell with vacuum): 2.3 min on 16 vCPUs (AMD EPYC).", "r²SCAN single point with band energies, 2 runs (9 atoms, bands at 1 k-point): 5 s (64 k-points) and 7 s (100 k-points) on 4 vCPUs (AMD EPYC).", "HSE06 single point with band energies (9 atoms, 64 k-points, bands at 1 k-point): 13 s on 16 vCPUs (Intel Xeon).", "HSE06 single point (63 atoms, 6 k-points, cell with vacuum): 2.1 min on 16 vCPUs (AMD EPYC).", "Together these used 10 vCPU-hours.", "These runs were for 5 cuts of its faces together."]}}